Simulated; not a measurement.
{"reaction": "Ge(NCO)4 → Ge(NCO)3 + NCO", "what": "Loss of NCO from tetrakis(isocyanato)germane as a radical, in the gas", "ligands": {"NCO": "isocyanato"}, "about": "Each species is calculated as one uncharged molecule in vacuum, in its lowest form found, whatever its form in a real solid, liquid or vapour. Molecules are chosen to fill series, and some have never been made.", "series": ["Loss of NCO from M(NCO)4 as a radical, in the gas", "Loss of X from GeX4 as a radical, in the gas", "Loss of NCO from Ge(NCO)Z3 as a radical, in the gas"], "method": {"program": "The DFT code, in Gaussian basis sets, with all electrons and scalar relativity (X2C).", "structures": "Shapes, conformers and spins were searched with the learned potential OrbMol-v2. The lowest few of each spin were then relaxed in PBE0-D3(BJ), which also gave the harmonic vibrations. That used x2c-TZVPPall on C and H, and the energies' basis on other atoms.", "energies": "Single points on those structures, each with a search for lower electronic states, in x2c-TZVPPall (quadruple zeta from K on) with added diffuse functions, and with no counterpoise correction. Open shells are unrestricted, and so is a singlet where that lowers it. Each species has the spin that is lowest in ωB97M-V, which is the main method. ωB97M(2) is a double hybrid.", "CCSD(T)": "On restricted Hartree–Fock orbitals, in x2c-TZVPPall, plus MP2's change on going to x2c-QZVPPall with added diffuse functions. Hf to Hg instead have cc-pwCVTZ-PP and cc-pwCVQZ-PP, with core potentials. The valence is correlated, with any shells just under it, and the rest is frozen. It isn't extrapolated to a complete basis.", "thermal_terms": "An ideal gas at 1 bar, of rigid rotors with PBE0-D3(BJ)'s unscaled harmonic vibrations. The entropy of modes under about 100 cm⁻¹ is damped by Grimme's formula. Only one conformer counts, so entropies and free energies of floppy molecules are rough. All the methods share these terms, and the spin–orbit shift.", "charges_and_bond_orders": "Intrinsic charges and spin populations come from the DFT code's own form of intrinsic atomic orbitals, and bond orders are Wiberg–Mayer indices in similar orbitals.", "spin_orbit_coupling": "Only degenerate radicals' first-order lowering is counted, from their PBE0 orbitals, or for a free atom from the DFT code's built-in PBE atom."}, "check_against_measurements": "This reaction counts as unchecked, as the check had too few cases like it. On 36 measured main-group bond enthalpies (nearly all to H, halogens or alkyls, and none of them to Ga or In), ωB97M-V is off by a mean of 10 kJ/mol (3.1%), and passes the marks that were set beforehand.", "check_of_the_search": "Of 139 random reactions that were searched again, with 2.5 times the effort and other random starts, 0 of 263 species and 2 of 32 saddles came out over 4 kJ/mol lower. The largest fall in a barrier was 41 kJ/mol (13%). The reaction enthalpies moved by a mean of 0.1 kJ/mol (0.04%). That leaves out 1 whose repeat hadn't ended.", "products_less_reactants": {"enthalpy_at_298_K_kJ_per_mol": {"ωB97M-V": 397.0, "PBE0-D3(BJ)": 390.0, "r²SCAN-D4": 374.6, "ωB97M(2)": 410.7, "CCSD(T)": 409.5}, "agreement": "The 5 values agree on its sign. They span 36 kJ/mol, or 9% of ωB97M-V's.", "its_parts_kJ_per_mol": {"ωB97M-V electronic energy": 407.8, "spin–orbit shift": -0.5, "PBE0-D3(BJ) zero-point energy": -12.2, "heating to 298 K": 1.8}, "PBE0-D3(BJ)_entropy_at_298_K_J_per_mol_K": 182, "ωB97M-V_Gibbs_energy_at_1_bar_kJ_per_mol": {"298 K": 343, "500 K": 303, "700 K": 264}, "D3(BJ)_dispersion's_part_of_PBE0's_value_kJ_per_mol": 10.2}, "the_broken_bond_in_PBE0-D3(BJ)": {"ligand": "NCO", "distances_Å": {"Ge–N": 1.796}, "bond_order": 0.79, "relaxed_force_constant_N_per_m": 343, "ligand's_intrinsic_charge_e": -0.39, "ligand's_Bader_charge_e": -0.6, "electronic_energy_to_part_the_unrelaxed_fragments_kJ_per_mol": 419, "their_relaxation_afterwards_kJ_per_mol": {"the rest": -17, "the ligand": -3}}, "ceilings_on_the_rate": {"method": "A rough ceiling, as no path was searched: the equilibrium constant, times the rate at which the two products would rejoin if every collision of hard spheres 5 Å across did so, and at most kT/h. A barrier to rejoining, a change of spin or the need to line up makes the real rate lower, perhaps by powers of ten. It's the forward rate alone, in the high-pressure limit, so a small molecule at a reactor's pressure can be far slower, and a surface far faster. The rates aren't checked against measurements, and an error of 10 kJ/mol changes one 8-fold at 300 °C. The methods share their entropies, whose error can be tenfold too, and isn't in the spread.", "200 °C": {"log10_of_the_rate_per_s": {"ωB97M-V": -24.3, "PBE0-D3(BJ)": -23.5, "r²SCAN-D4": -21.8, "ωB97M(2)": -25.8, "CCSD(T)": -25.6}, "spread_across_methods_in_powers_of_ten": 4.0, "in_ωB97M-V": {"set_by": "the products' parting", "ΔH_kJ_per_mol": 396, "log10_of_the_prefactor_of_exp(−ΔH/RT)_per_s": 19.5}}, "300 °C": {"log10_of_the_rate_per_s": {"ωB97M-V": -16.6, "PBE0-D3(BJ)": -15.9, "r²SCAN-D4": -14.5, "ωB97M(2)": -17.8, "CCSD(T)": -17.7}, "spread_across_methods_in_powers_of_ten": 3.3, "in_ωB97M-V": {"set_by": "the products' parting", "ΔH_kJ_per_mol": 395, "log10_of_the_prefactor_of_exp(−ΔH/RT)_per_s": 19.5}}, "400 °C": {"log10_of_the_rate_per_s": {"ωB97M-V": -11.2, "PBE0-D3(BJ)": -10.6, "r²SCAN-D4": -9.4, "ωB97M(2)": -12.2, "CCSD(T)": -12.1}, "spread_across_methods_in_powers_of_ten": 2.8, "in_ωB97M-V": {"set_by": "the products' parting", "ΔH_kJ_per_mol": 395, "log10_of_the_prefactor_of_exp(−ΔH/RT)_per_s": 19.4}}}, "species": [{"species": "Ge(NCO)4", "name": "tetrakis(isocyanato)germane", "formula": "C4GeN4O4", "spin": "singlet", "starts_relaxed": {"by the learned potential": 32, "by DFT, until clearly higher": 2}, "in_PBE0-D3(BJ)": {"bonds_to_the_centre": [{"ligand": "NCO", "count": 4, "distances_Å": {"Ge–N": 1.795}, "bond_order": 0.79, "relaxed_force_constant_N_per_m": 345, "ligand's_intrinsic_charge_e": -0.39}], "angles_degrees": {"N–Ge–N": [109, 110]}, "centre's_charge_e": {"intrinsic": 1.55, "Bader": 2.41}, "dipole_moment_D": 0.02, "highest_filled_level_eV": -9.33, "orbital_gap_eV": 7.86, "zero_point_energy_kJ_per_mol": 145.4, "entropy_at_298_K_J_per_mol_K": 506, "strongest_harmonic_infrared_bands_[cm⁻¹,km/mol]": [[261, 141], [548, 239], [706, 236], [1451, 218], [2355, 5942]], "atoms_Å": "Ge 0.000 0.000 0.000; O 0.919 -1.429 -3.472; C 0.766 -1.294 -2.332; N 0.642 -1.237 -1.131; O 2.519 0.819 2.819; C 1.923 0.825 1.827; N 1.351 0.901 0.765; O -1.492 3.470 -0.826; C -1.238 2.340 -0.834; N -1.028 1.153 -0.914; O -1.982 -2.928 1.566; C -1.469 -1.906 1.385; N -0.964 -0.814 1.278"}}, {"species": "Ge(NCO)3", "name": "tris(isocyanato)germanium", "formula": "C3GeN3O3", "spin": "doublet", "⟨S²⟩_in_ωB97M-V": 0.754, "starts_relaxed": {"by the learned potential": 32, "by DFT, until clearly higher": 3}, "in_PBE0-D3(BJ)": {"bonds_to_the_centre": [{"ligand": "NCO", "count": 3, "distances_Å": {"Ge–N": 1.819}, "bond_order": 0.85, "relaxed_force_constant_N_per_m": 300, "ligand's_intrinsic_charge_e": -0.37}], "angles_degrees": {"N–Ge–N": [104, 105, 106]}, "centre's_charge_e": {"intrinsic": 1.1, "Bader": 1.75}, "centre's_intrinsic_spin_population": 0.65, "dipole_moment_D": 1.21, "highest_filled_level_eV": -7.5, "orbital_gap_eV": 2.91, "zero_point_energy_kJ_per_mol": 106.5, "entropy_at_298_K_J_per_mol_K": 456, "strongest_harmonic_infrared_bands_[cm⁻¹,km/mol]": [[513, 240], [675, 92], [1441, 101], [2335, 5431], [2387, 80]], "atoms_Å": "Ge 0.000 0.000 0.000; O -3.269 -2.090 -0.620; C -2.187 -1.756 -0.360; N -1.047 -1.485 -0.075; O 0.119 2.123 3.306; C 0.176 1.263 2.528; N 0.257 0.321 1.778; O 3.402 0.265 -1.944; C 2.504 -0.106 -1.307; N 1.609 -0.562 -0.641"}}, {"species": "NCO", "name": "the neutral radical of the isocyanato ligand", "formula": "CNO", "smiles": "[N]=C=O", "spin": "doublet", "⟨S²⟩_in_ωB97M-V": 0.764}], "run_times": ["search over shapes, conformers and spins, with the learned potential OrbMol-v2, 3 runs (3 to 13 atoms): 10 to 171 s each on 4 vCPUs (AMD EPYC).", "PBE0-D3(BJ) relaxations and vibrations, in the DFT code, 2 runs (10 to 13 atoms): 379 to 473 s each on 8 vCPUs (AMD EPYC).", "single points in four functionals, with PBE0's charges and bond orders, in the DFT code, 2 runs (10 to 13 atoms): 68 to 121 s each on 8 vCPUs (AMD EPYC).", "PBE0-D3(BJ) relaxations and vibrations, in the DFT code (3 atoms): 67 s on 4 vCPUs (Intel Xeon).", "single points in four functionals, with PBE0's charges and bond orders, in the DFT code (3 atoms): 20 s on 4 vCPUs (AMD EPYC).", "CCSD(T) in a triple-zeta basis, and MP2 in a quadruple-zeta one, in the DFT code (13 atoms): 1,034 s on 16 vCPUs (AMD EPYC).", "CCSD(T) in a triple-zeta basis, and MP2 in a quadruple-zeta one, in the DFT code, in which at least one calculation stopped for want of memory (10 atoms): 81 s on 16 vCPUs (Intel Xeon).", "CCSD(T) in a triple-zeta basis, and MP2 in a quadruple-zeta one, in the DFT code (10 atoms): 549 s on 32 vCPUs (AMD EPYC).", "CCSD(T) in a triple-zeta basis, and MP2 in a quadruple-zeta one, in the DFT code (3 atoms): 20 s on 4 vCPUs (AMD EPYC).", "PBE0-D3(BJ) single points of the two unrelaxed fragments, in the DFT code (10 atoms): 15 s on 4 vCPUs (AMD EPYC)."]}